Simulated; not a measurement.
{"material": "amorphous SiO₂/largely crystalline HfO₂ with an oxide layer of 75% Tc and 25% Na", "family": "dipole layers between amorphous silica and largely crystalline hafnia", "design": {"dopant": "Na", "codopant": "Tc", "share": 75}, "added_cations_1e14_per_cm2": {"Na": 1.81, "Tc": 5.44}, "method": "Learned potentials made this structure. NEP89 quenched the two films, and PET-MAD relaxed them, and then, with every mass set to 25 u, melted the middle of the stack at 5000 K, held it at 3200 K for 4.5 ps, cooled it to 1400 K in 9 ps and then to 100 K, and relaxed it. r²SCAN at 500 eV (PAW, Γ point, dipole correction) then relaxed it for up to 12 steps, towards 0.12 eV/Å. Atoms tagged 0 stayed where the potentials put them, and those tagged 2 moved as one body. The undoped stacks' and crystalline oxides' values were calculated beforehand in the DFT code, with the same PAW files. A threshold shift is the vacuum step of a blank, which is the same stack with a layer of HfO₂, less this stack's. In trials with Tc alone, no chain of bonds joined the silica to the hafnia in 8 of 11 cells. The shift of such a cell is that of two separate faces with the oxide between them, and not of a bonded gate stack.", "check_against_measurements": "This method missed its check: for six elements, differences between mean shifts were 0.32 V off, where 0.25 was allowed and predicting no change gives 0.44. That supports a large change's direction, and not its size. The other quantities are unchecked. No measured shift was compared for Na. No measured shift was compared for Tc.", "limits": "There is no silicon channel, gate metal or fixed charge, and the layer was put at the interface by hand. The potentials have no explicit long-range electrostatics. PET-MAD's energies favour large dipoles more than r²SCAN's do, so it probably exaggerates differences between layers. The slab's free faces can set its gap. The melt's height is fixed by an assumed volume for each oxide, which the added thickness mostly repeats.", "note": "This is one small glass. Its step scatters from glass to glass by 0.6 to 1.2 V, depending on the layer, so only the mean of many is a prediction. A state's shares are as the DFT code divides it among the atoms, and another division would give other shares.", "zero_of_the_shifts": "The blank only adds HfO₂ to HfO₂, which should shift nothing, yet its vacuum step lies 0.26 ± 0.05 V from that of the stack with no layer, for an unknown cause. So the zero of these shifts is unsure by about that much, and those from the blank were mostly more negative than the measured ones.", "r2SCAN": {"vacuum_step_hafnia_less_silica_eV": -0.865, "slab_gap_eV": 1.432, "highest_filled_state_shares": {"Si": 0.0, "O": 0.95, "Hf": 0.04, "Na": 0.0, "Tc": 0.0}, "lowest_empty_state_shares": {"Si": 0.0, "O": 0.47, "Hf": 0.02, "Na": 0.0, "Tc": 0.51}, "threshold_shift_V": 0.013, "largest_force_left_eV_per_angstrom": 0.218, "dopants": {"Na": {"effective_coordination_number": 3.95, "oxygen_bond_angstrom": 2.333, "share_of_its_oxygens_on_Si": 0.12, "share_of_its_oxygens_on_Hf": 0.12}, "Tc": {"effective_coordination_number": 3.98, "oxygen_bond_angstrom": 1.719, "share_of_its_oxygens_on_Si": 0.0, "share_of_its_oxygens_on_Hf": 0.42}}, "Si_O_Si_bridges": 48, "oxygens_on_one_Si": 0, "O_O_bonds": 0}, "structure_from_the_learned_potentials": {"cell_angstrom": [10.5, 10.5, 31.0], "elements": "Si O Si O O O O O O Si O O O O Si Si O Si O Si O O O O Si O Si Si O O Si O O Si Si Si O O O Si O Si O O O Si Si Si Si O O O O O O O O O O O Si Si O O Si O O Si O O O O O O O Hf Hf O O Hf O O O Hf O O Hf O Hf O O Hf O Hf O O Hf Hf O O Hf O O Hf O O O O Hf Hf Hf O O O O O Hf O Hf O O O O O O O O Hf Hf O O O Hf Hf Hf O O O O O O Hf Hf O O Na O Tc O Tc Tc O O O Tc O Na O Tc O O O O O O O O Tc O O O O O O", "tags": "000101000011010100011110011110011111011001010010000110010001110111100011112121111121212121212111112212112121222211122122222112111221221212221222111111111111111111111111111111", "positions_angstrom": [[9.522, 5.212, 6.262], [1.116, 10.161, 7.473], [8.882, 2.516, 6.256], [1.536, 9.883, 11.592], [2.77, 6.05, 5.43], [8.213, 2.929, 12.25], [8.828, 3.955, 5.479], [6.67, 3.954, 8.828], [2.35, 8.626, 5.548], [1.227, 9.735, 5.883], [0.441, 7.505, 12.26], [9.156, 5.494, 12.309], [7.623, 1.512, 5.989], [4.593, 8.319, 9.882], [9.323, 7.994, 6.202], [3.388, 4.425, 9.006], [2.025, 3.406, 5.168], [4.542, 7.228, 8.713], [2.175, 1.933, 7.218], [2.704, 0.384, 10.978], [8.568, 1.188, 10.361], [0.759, 1.868, 9.357], [2.324, 1.894, 11.396], [5.944, 7.46, 7.894], [6.15, 8.318, 6.514], [4.093, 10.303, 11.546], [9.43, 7.03, 11.833], [10.284, 8.043, 9.253], [2.781, 0.283, 9.359], [8.635, 5.38, 7.63], [1.447, 2.0, 5.761], [7.372, 9.352, 10.282], [6.187, 2.085, 10.758], [7.236, 9.184, 11.9], [9.234, 4.025, 11.597], [1.321, 2.871, 10.542], [1.71, 0.561, 5.04], [4.272, 3.113, 9.32], [5.796, 8.508, 12.247], [3.375, 7.465, 5.998], [9.518, 6.581, 5.42], [7.529, 1.617, 11.559], [7.717, 8.217, 6.094], [4.24, 5.765, 9.364], [3.365, 7.484, 7.624], [2.111, 4.739, 6.144], [1.6, 8.235, 11.408], [8.258, 4.146, 8.605], [6.875, 0.624, 7.155], [3.033, 4.495, 7.439], [9.944, 7.774, 7.708], [7.362, 0.237, 12.452], [0.222, 3.37, 11.615], [5.924, 9.937, 6.607], [8.842, 2.826, 7.853], [9.912, 9.58, 9.619], [4.935, 7.755, 5.543], [0.576, 4.932, 6.642], [10.242, 9.147, 5.514], [1.317, 7.885, 9.823], [8.478, 10.297, 9.548], [5.803, 2.654, 9.285], [5.98, 1.523, 8.147], [9.38, 7.075, 10.201], [4.42, 8.706, 11.429], [8.926, 4.285, 10.041], [8.358, 8.122, 12.404], [1.67, 0.915, 8.371], [10.326, 1.927, 5.884], [8.086, 10.448, 8.0], [2.049, 4.177, 9.904], [3.102, 7.859, 11.914], [7.146, 0.845, 16.039], [2.694, 5.487, 16.582], [1.384, 4.622, 25.955], [4.562, 7.741, 18.93], [8.389, 6.067, 24.425], [9.27, 2.33, 17.16], [10.123, 6.758, 20.17], [0.29, 4.893, 20.387], [1.28, 8.705, 21.833], [1.533, 0.929, 22.337], [6.632, 2.231, 23.949], [10.242, 1.897, 21.773], [1.378, 2.179, 25.893], [3.022, 1.248, 20.228], [3.133, 3.474, 25.532], [1.609, 4.544, 18.899], [6.634, 3.481, 25.536], [8.239, 8.704, 21.457], [4.887, 9.873, 25.952], [3.127, 2.408, 21.785], [10.131, 7.474, 23.934], [2.993, 7.235, 21.694], [8.343, 1.304, 22.315], [3.874, 6.131, 19.986], [9.945, 7.774, 21.834], [7.856, 6.182, 18.463], [6.637, 10.201, 24.139], [8.39, 9.879, 25.95], [6.449, 1.922, 21.806], [3.137, 4.945, 24.14], [8.007, 0.636, 18.82], [6.798, 7.22, 21.811], [10.134, 10.2, 24.128], [9.395, 3.375, 20.673], [3.132, 2.224, 23.944], [1.389, 6.066, 22.06], [4.887, 0.816, 24.43], [10.137, 8.728, 25.518], [1.385, 0.813, 24.417], [10.126, 2.228, 23.938], [2.997, 1.508, 14.008], [6.963, 5.741, 20.381], [8.531, 6.283, 22.389], [8.385, 2.186, 25.901], [4.887, 6.064, 24.428], [3.497, 8.373, 17.206], [3.138, 8.726, 25.522], [6.647, 7.479, 23.943], [3.141, 7.473, 23.939], [3.139, 10.197, 24.131], [4.881, 4.625, 25.96], [9.401, 4.811, 18.705], [4.863, 6.59, 22.351], [1.387, 7.431, 25.887], [4.748, 1.107, 22.384], [5.44, 4.589, 19.697], [8.398, 3.062, 18.88], [8.397, 7.435, 25.9], [6.636, 4.952, 24.146], [4.746, 3.576, 21.355], [8.385, 0.82, 24.423], [1.386, 6.059, 24.421], [1.763, 10.251, 20.528], [4.88, 2.182, 25.905], [6.727, 2.802, 20.036], [4.892, 7.432, 25.898], [8.386, 4.63, 25.957], [10.136, 4.946, 24.136], [1.555, 10.11, 18.328], [6.642, 8.729, 25.528], [10.132, 3.475, 25.528], [1.388, 9.873, 25.942], [4.144, 3.652, 18.327], [5.471, 2.134, 17.042], [8.035, 8.329, 18.858], [8.844, 0.93, 16.139], [5.881, 8.262, 20.334], [7.11, 9.745, 19.402], [4.142, 2.789, 14.059], [9.508, 1.155, 14.59], [10.448, 0.561, 20.352], [3.734, 3.98, 12.93], [2.612, 4.096, 17.501], [1.701, 9.847, 15.501], [0.973, 0.605, 13.603], [6.995, 4.255, 18.111], [2.567, 9.841, 16.951], [0.727, 7.508, 17.017], [6.499, 0.142, 20.794], [1.768, 2.855, 16.745], [4.161, 3.428, 15.691], [5.835, 6.451, 18.15], [3.681, 0.606, 16.867], [0.139, 5.614, 15.1], [9.466, 9.997, 16.758], [10.091, 7.019, 15.852], [1.313, 3.383, 21.487], [9.927, 8.227, 14.687], [3.156, 8.644, 20.205], [5.691, 2.182, 13.707], [8.489, 6.682, 16.608], [5.781, 9.697, 18.286]]}, "structure_after_r2SCAN": {"cell_angstrom": [10.5, 10.5, 31.0], "elements": "Si O Si O O O O O O Si O O O O Si Si O Si O Si O O O O Si O Si Si O O Si O O Si Si Si O O O Si O Si O O O Si Si Si Si O O O O O O O O O O O Si Si O O Si O O Si O O O O O O O Hf Hf O O Hf O O O Hf O O Hf O Hf O O Hf O Hf O O Hf Hf O O Hf O O Hf O O O O Hf Hf Hf O O O O O Hf O Hf O O O O O O O O Hf Hf O O O Hf Hf Hf O O O O O O Hf Hf O O Na O Tc O Tc Tc O O O Tc O Na O Tc O O O O O O O O Tc O O O O O O", "tags": "000101000011010100011110011110011111011001010010000110010001110111100011112121111121212121212111112212112121222211122122222112111221221212221222111111111111111111111111111111", "positions_angstrom": [[9.522, 5.212, 6.262], [1.116, 10.161, 7.473], [8.882, 2.516, 6.256], [1.534, 9.89, 11.61], [2.77, 6.05, 5.43], [8.21, 2.948, 12.247], [8.828, 3.955, 5.479], [6.67, 3.954, 8.828], [2.35, 8.626, 5.548], [1.227, 9.735, 5.883], [0.44, 7.549, 12.276], [9.172, 5.513, 12.318], [7.623, 1.512, 5.989], [4.592, 8.325, 9.878], [9.323, 7.994, 6.202], [3.389, 4.427, 9.006], [2.025, 3.406, 5.168], [4.542, 7.228, 8.713], [2.175, 1.933, 7.218], [2.695, 0.404, 10.998], [8.572, 1.201, 10.353], [0.771, 1.876, 9.364], [2.365, 1.926, 11.401], [5.944, 7.46, 7.894], [6.15, 8.318, 6.514], [4.086, 10.31, 11.55], [9.433, 7.054, 11.851], [10.28, 8.05, 9.258], [2.767, 0.281, 9.374], [8.635, 5.38, 7.63], [1.447, 2.0, 5.761], [7.387, 9.363, 10.294], [6.194, 2.09, 10.751], [7.242, 9.206, 11.912], [9.239, 4.043, 11.597], [1.334, 2.878, 10.554], [1.71, 0.561, 5.04], [4.274, 3.115, 9.31], [5.802, 8.524, 12.24], [3.375, 7.465, 5.998], [9.518, 6.581, 5.42], [7.537, 1.634, 11.551], [7.717, 8.217, 6.094], [4.243, 5.768, 9.363], [3.365, 7.484, 7.624], [2.111, 4.739, 6.144], [1.606, 8.246, 11.402], [8.258, 4.146, 8.605], [6.875, 0.624, 7.155], [3.033, 4.495, 7.439], [9.944, 7.774, 7.708], [7.365, 0.262, 12.454], [0.22, 3.388, 11.6], [5.924, 9.937, 6.607], [8.842, 2.826, 7.853], [9.922, 9.593, 9.614], [4.935, 7.755, 5.543], [0.576, 4.932, 6.642], [10.242, 9.147, 5.514], [1.314, 7.884, 9.824], [8.486, 10.306, 9.549], [5.804, 2.656, 9.283], [5.98, 1.523, 8.147], [9.373, 7.099, 10.218], [4.422, 8.72, 11.426], [8.918, 4.304, 10.042], [8.374, 8.154, 12.437], [1.67, 0.915, 8.371], [10.326, 1.927, 5.884], [8.086, 10.448, 8.0], [2.056, 4.189, 9.908], [3.106, 7.868, 11.912], [7.227, 0.796, 16.247], [2.919, 5.318, 16.91], [1.53, 4.5, 26.412], [4.812, 7.616, 19.389], [8.535, 5.945, 24.881], [9.372, 2.226, 17.425], [9.935, 6.53, 20.551], [0.475, 4.739, 20.782], [1.389, 8.55, 22.192], [1.68, 0.789, 22.772], [6.778, 2.11, 24.406], [10.393, 1.781, 22.207], [1.523, 2.057, 26.349], [3.169, 1.099, 20.647], [3.278, 3.352, 25.988], [1.941, 4.601, 19.366], [6.78, 3.359, 25.992], [8.448, 8.577, 22.186], [5.033, 9.751, 26.408], [3.305, 2.252, 22.211], [10.277, 7.352, 24.39], [3.166, 7.108, 22.099], [8.494, 1.228, 22.76], [4.106, 6.024, 20.428], [10.086, 7.568, 22.302], [8.258, 6.088, 19.116], [6.783, 10.079, 24.595], [8.536, 9.757, 26.406], [6.604, 1.839, 22.246], [3.283, 4.823, 24.596], [8.021, 0.653, 19.021], [6.971, 7.156, 22.296], [10.279, 10.078, 24.584], [9.584, 3.244, 21.062], [3.278, 2.102, 24.4], [1.475, 5.959, 22.366], [5.033, 0.694, 24.886], [10.283, 8.606, 25.974], [1.53, 0.691, 24.873], [10.272, 2.106, 24.394], [2.674, 1.426, 14.288], [7.165, 5.647, 20.9], [8.664, 6.105, 22.866], [8.531, 2.064, 26.358], [5.033, 5.942, 24.885], [3.654, 8.144, 17.671], [3.284, 8.605, 25.978], [6.793, 7.358, 24.399], [3.286, 7.351, 24.396], [3.285, 10.075, 24.588], [5.027, 4.503, 26.416], [9.743, 4.596, 19.033], [5.015, 6.504, 22.804], [1.532, 7.309, 26.344], [4.925, 0.973, 22.816], [5.713, 4.504, 20.116], [8.605, 2.918, 19.26], [8.542, 7.314, 26.356], [6.782, 4.83, 24.602], [4.912, 3.426, 21.749], [8.531, 0.698, 24.88], [1.532, 5.937, 24.877], [1.89, 10.122, 20.95], [5.026, 2.06, 26.362], [6.958, 2.735, 20.49], [5.038, 7.31, 26.354], [8.532, 4.508, 26.413], [10.282, 4.824, 24.592], [1.6, 9.781, 18.785], [6.788, 8.607, 25.984], [10.278, 3.354, 25.984], [1.534, 9.751, 26.399], [4.415, 3.558, 18.667], [5.451, 1.816, 17.326], [8.263, 8.407, 19.36], [8.925, 0.851, 16.393], [6.138, 8.227, 20.765], [7.202, 9.745, 19.684], [3.842, 2.692, 14.33], [9.617, 1.054, 14.854], [10.597, 0.497, 20.746], [3.273, 4.041, 13.483], [2.841, 4.02, 17.951], [1.827, 9.538, 15.922], [0.955, -0.062, 13.973], [7.296, 4.24, 18.622], [2.629, 9.542, 17.409], [1.005, 7.369, 17.36], [6.736, 0.084, 21.148], [1.908, 2.766, 17.353], [4.167, 3.124, 16.003], [6.16, 6.392, 18.694], [3.674, 0.362, 17.368], [0.188, 5.344, 15.682], [9.512, 9.903, 17.014], [10.278, 6.851, 16.297], [1.49, 3.25, 21.884], [10.117, 7.94, 15.011], [3.395, 8.543, 20.691], [5.296, 2.149, 13.638], [8.751, 6.718, 17.215], [5.847, 9.571, 18.623]]}, "run_times": ["melt and quench of 2 cells with the learned potential PET-MAD, 64 runs (174 atoms): 2,402 to 5,936 s each on 4 vCPUs (AMD EPYC, Intel Xeon).", "r²SCAN relaxation, 128 runs (174 atoms): 200 to 1,229 s each on 16 vCPUs (AMD EPYC, Intel Xeon).", "HSE06 single point, 3 runs (174 atoms): 1,116 to 1,695 s each on 16 vCPUs (Intel Xeon)."]}